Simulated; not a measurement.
{"formula": "MnPd6Al", "space_group": "P4/mmm", "property": "magnetic ground state among collinear orders", "method": {"name": "r²SCAN", "program": "dft", "known_error": "On metals of V to Ni other than oxides and halides in our tests, it told rightly whether a magnet has a net moment or is an antiferromagnet in 82 of 96, made strong magnets' net moments 14% too large on average, and gave moments to 13 of 22 that have no magnetic order. Its competing phases and elements may have used any of our builds. Put on one zero, their energies agreed within 0.13 meV per atom in nine of ten, but about one magnetic run in fifty ended in another state."}, "notes": ["The moments are spins alone, and a site's is that within a sphere whose radius is about 0.4 of its atom's shortest bond.", "A label such as Pd1 counts that element's sites, in the structure's order.", "Moments that are too large can reverse the polarisation's sign, as they do in iron.", "In our tests r²SCAN made most magnetic metals' net moments too large, a few by over half. A weak moment can be several times too large, and even a large one may not be real."], "caution": "Some of these results are doubtful; see the notes after them.", "structure": {"cell": {"a": 3.903, "c": 7.699}, "sites": [["Mn", "1a", 0, 0, 0], ["Pd", "1c", 0.5, 0.5, 0], ["Pd", "1d", 0.5, 0.5, 0.5], ["Pd", "4i", 0, 0.5, 0.2543], ["Al", "1b", 0, 0, 0.5]], "relaxed_in": "r²SCAN", "starting_structure": "a calculated one from the Alexandria database"}, "values": {"magnetic_order": "ferromagnetic", "kind_of_order_is_decided_in_this_method": true, "net_moment_μB_per_formula_unit": 4.57, "magnetisation_T": 0.45, "site_moments_μB": {"Mn": 4.14, "Pd1": 0.13, "Pd2": 0.06, "Pd3": 0.08}, "spin_polarisation_at_fermi_level_percent": -14, "list_of_orders": [{"order": "parallel spins", "energy_meV_per_magnetic_atom": 0}, {"order": "spins opposed in none of the Mn–Mn pairs at 3.90 Å and all at 7.70 Å", "energy_meV_per_magnetic_atom": 13.0}, {"order": "spins opposed in 1/4 of the Mn–Mn pairs at 3.90 Å and none at 7.70 Å", "energy_meV_per_magnetic_atom": 27}, {"order": "spins opposed in half of the Mn–Mn pairs at 3.90 Å and none at 7.70 Å", "energy_meV_per_magnetic_atom": 46}, {"order": "spins opposed in all of the Mn–Mn pairs at 3.90 Å and none at 7.70 Å", "energy_meV_per_magnetic_atom": 68}]}, "ground_state": {"method": "r²SCAN", "program": "dft", "energy_above_hull_meV_per_atom": 27}, "notes_on_the_results": {"notes": ["By their coarse meshes of k-points, the list's energies can be several meV off.", "The polarisation is averaged over about 0.1 eV, and is negative since it favours the minority spin.", "This is the lowest state found from seven collinear starts. The list's distances and energies, per Mn, are from rougher runs with fewer k-points, on the structure relaxed from parallel spins. With the two compared states relaxed and with the full k-points, the best other state lies 8.8 meV per Mn higher. The list leaves out further states, from +53 up."]}}